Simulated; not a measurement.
{"formula": "La2Zn7Al", "space_group": "P-4m2", "property": "optical response and colour of a metal", "method": {"name": "r²SCAN", "program": "dft", "known_error": "In our tests on 21 metals, its reflectance near 633 nm missed the measured one by 4 percentage points in the median, but by 19 to 28 in copper, TiN and AuAl₂, and in an earlier test by 38 in VN."}, "notes": ["The spectrum is that of independent particles, without local fields or spin–orbit coupling. The free electrons' damping isn't calculated, but taken as 0.1 eV. The transitions between bands are smeared by 0.1 eV, and their lifetimes, which would smooth peaks and dips, are left out.", "A reflectance is a flat surface's at normal incidence, and the colour is that of its mirror reflection in daylight. They and ε are means over polarisations. The film is free-standing and has that mean ε, and the sunlight is AM1.5G. The sphere is far smaller than the wavelength, and a value for a range is a mean over photon energy. The dip is the lowest clear local minimum from 390 to 750 nm, and its place is only rough.", "r²SCAN misplaces the f levels of La, so the transitions from or to them are unreliable.", "The lowest plasmon is taken as the first energy at which ε₁ rises through zero with an ε₂ under 2, or under 5 if that zero is sharp. The strongest peak of energy loss can lie far higher. Over 8 eV ε₁ often grazes zero, so the plasmon can be many eV wide, and another zero could have counted. Its energy hasn't been tested against measurement."], "structure": {"cell": {"a": 4.309, "c": 10.492}, "sites": [["La", "2g", 0, 0.5, 0.2462], ["Zn", "1a", 0, 0, 0], ["Zn", "1b", 0.5, 0.5, 0], ["Zn", "1c", 0.5, 0.5, 0.5], ["Zn", "2g", 0, 0.5, 0.6342], ["Zn", "2g", 0, 0.5, 0.8717], ["Al", "1d", 0, 0, 0.5]], "relaxed_in": "r²SCAN", "starting_structure": "a calculated one from the Alexandria database"}, "values": {"unscreened_plasma_energy_of_free_electrons_eV": 4.56, "least_unscreened_plasma_energy_over_polarisations_eV": 3.86, "polarisation_of_plasmon_and_onset": "across c", "lowest_plasmon_eV": 12.82, "interband_onset_eV": null, "reflectance_percent": {"450 nm": 57, "550 nm": 54, "633 nm": 55, "650 nm": 55}, "permittivity_at_633_nm": {"ε1": -3.0, "ε2": 18}, "dip_in_reflectance": {"wavelength_nm": 690, "reflectance_percent": 54}, "interband_ε2": {"0.5 eV": 65, "0.75 eV": 43, "1 eV": 27, "1.25 eV": 22, "1.5 eV": 17, "2 eV": 18, "3 eV": 10, "5 eV": 8.8}, "plasmonic_quality_−ε1/ε2_at_633_nm": 0.16, "colour_CIELAB": {"L*": 79, "a*": 0, "b*": -1, "C*": 2}, "sunlight_absorbed_by_an_opaque_piece_percent": 38, "daylight_through_a_10_nm_film_percent": 25, "width_of_hyperbolic_range_eV": 0.0, "absorption_of_a_small_sphere_in_water_um2_per_um3": {"400 to 700 nm": 19, "700 to 1350 nm": 6.3}, "mean_interband_ε2_from_800_to_2500_nm": 33}, "ground_state": {"method": "r²SCAN", "program": "dft", "energy_above_hull_meV_per_atom": 5, "magnetic_order": "none"}, "notes_on_the_results": {"notes": ["The free electrons' plasma energy is 4.56 eV (4.9 across c and 3.9 along c). The plasmon is given for light polarised across c, where the crystal conducts best. That polarisation's ε₁ first rises through zero at 3.58 eV, but with an ε₂ of 9.6 that is too damped to count as a plasmon. The lowest zero that is sharp, or has little loss, is the plasmon at 12.82 eV.", "For light polarised across c, the ε₂ of the transitions between bands is already over 1 at 0.3 eV, the lowest energy that is looked at, so no onset is given. A clear window, in which it stays under 1 just above the plasmon, is looked for only where the plasmon lies under 5 eV.", "At 633 nm, depending on the polarisation, it reflects 58% across c and 49% along c, a contrast of 9 points.", "The absorption of a small sphere of it in water has no strong, clear peak between 0.5 and 5 eV, but rises to 60 μm² per μm³ by 5 eV. The sphere's plasmon needs ε₁ near −3.5 and a small ε₂.", "From 2.23 eV to 2.53 eV, ε₁ is negative for one polarisation and positive for another, and that is the widest of several such stretches. But to count as hyperbolic it has to be larger in size than ε₂ in both, and no such range is 0.05 eV wide. Within that stretch it comes nearest at 2.44 eV, where ε is −5.7 + 18i across c and 0.96 + 15i along c."]}, "run_times": {"this_property": ["r²SCAN single point with independent-particle optics (10 atoms, 294 k-points, 81 empty bands): 26 min on 4 vCPUs (AMD EPYC)."]}}